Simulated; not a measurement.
{"film": "amorphous InGaZnO₄ of low density (5.53 g/cm³)", "defect": "a proton", "series": "Protons in whole cells of amorphous In–Ga–Zn oxides, from film to film", "method": "Plane-wave PAW DFT in our DFT code, at the one k-point (¼, ¼, ¼) and at the film's own fixed lattice. r²SCAN found the structures, with the middle of a smooth cutoff at 330 eV in the searches and then at 540 eV. HSE06, DD-PBE0 and HISS are single points at those structures, at 510 eV. DD-PBE0 has 1/ε∞ = 0.292 of exact exchange, by the film's calculated ε∞, and HISS is a double range-separated hybrid. An even number of electrons was relaxed without spin, and then tested for a lower magnetic state in r²SCAN, but not in the hybrids. \"HSE06, relaxed\" has each structure converged again in HSE06. The search alone was at the k-point (½, ½, ½). A site is named by the metals about its O in the perfect film. The proton was relaxed from three starts on every O, and from more on the lower ones, with no anneal of the film. The hydride was relaxed in holes throughout the cell, and again about the lowest. A minimum or a hop wasn't kept if its atoms that move over 0.5 Å are 20 or more, and form a chain across the cell, and so join their own images. A glass can relax for good when it's disturbed. So at low or limiting minima the defect was undone and the film relaxed, and any gain of over 0.05 eV was added back there, and at each minimum that is nearer to that film than to the first. That test can miss a gain, so a low site may still owe some of its depth to one. It can also find a gain that a form hadn't taken, which puts that form too high. At −1, H was also searched throughout the cell as a hydroxyl beside two electrons that metals trap, mostly by drawing two metals together as the O between them made way. That search was at (¼, ¼, ¼), and passed over any form whose undoing left the glass itself lower. Each such form has its own correction for images. It had no hops, so how fast it arises is unknown. The table's energies are r²SCAN single points at 540 eV on the search's structures. An O's lowest minimum may also be one that the search for hops came upon, and the low sites were searched hardest. The cell's lowest were relaxed again at 540 eV. A linear fit of ours, of the hybrids' energies to interatomic distances, then picked any further minima of charge +1 that a hybrid might put under the lowest, and up to three of those were converged too. One was passed over if it lay in another relaxed film, or if its own or a neighbour's undoing showed a gain in r²SCAN, or by that fit one of over half its depth in a hybrid. No value is the fit's. A formation energy has the Fermi level at the same method's conduction edge, with the atoms at rest, counts O from ½O₂ and H from ½H₂, and has Kumagai and Oba's correction for a charge's images, as the mean over the cell's converged structures at that charge. The level is the Fermi level at which the lowest forms that were found at the two charges tie, wherever they lie in the cell. It's counted from that edge, so one in the gap is negative. Lengths, charges and harmonic wavenumbers are r²SCAN's. In, Ga and Zn count as bonded to O within 2.65, 2.35 and 2.5 Å, and to H within 2.45, 2.2 and 2.25. A bond to O is broken or made if it passes that by 0.15 Å on both sides.", "film's_making": "The film is modelled by 8 cubic, periodic and stoichiometric cells of 168 atoms, with no surface and no hydrogen of their own. A learned potential cooled each from a melt, at 10 K/ps from 1,900 to 700 K, in a swollen box that it then released, which left it less dense, with wider voids. r²SCAN relaxed the cells to zero pressure, though a cube keeps a shear stress of about 1 GPa, and aged them: it put a vacancy (neutral, and +2) or a proton at each O, or a hydride beside each metal atom, relaxed, undid that and relaxed again, and kept any form that was over 0.04 eV lower with no O–O or metal–metal bond. A wider search can still find lower ones. A sputtered or ALD film isn't made so, and its structure may differ.", "known_errors": "In six cells of different compositions, r²SCAN's search for the proton went on with more starts at every O and about 70% more hops, which lowered the lowest site in one, by 0.06 eV. An anneal by a learned potential, of 32 ps at up to 900 K, then led to a deeper site in two, by 0.12 and 0.18 eV (9 and 15% of the long-range barrier), or in all six, by up to 0.5, if changes that span the cell count. None of those cells was of lowered density. Some of a site's depth in a hybrid may be a gain of the film's that r²SCAN lacks. The remaining tests were of defects at single sites in such films. Forms in five compositions were relaxed again in cells eight times as large, in r²SCAN at the lower cutoff and with no new search. Some bare vacancies then gave their electrons to the band, and fell by 0.4 to 1.5 eV (30% of r²SCAN's gap or more), so the small cell can hold forms that a film wouldn't. They were all three neutral ones whose filled level lay within 0.3 eV of the conduction edge, three of 13 from there to 0.7, and seven of nine at +1 within 0.6, but none of 13 deeper forms. With electrons kept at the defect, 39 levels moved by 0.05 eV (root mean square; 4% of that gap), and 81 formation energies by 0.06, but 20 others, in which more than five atoms move over 0.5 Å, by 0.18 (15%). At the same structures, 16 r²SCAN levels differed in VASP by 0.04 eV, and 40 formation energies by 0.07 (root mean squares; 3 and 5% of the gap). From each method's conduction edge, 29 levels lay on average 0.57 eV higher in r²SCAN than in the RPA with G₀W₀'s edge, and 0.40 higher in HSE06 (19 and 14% of G₀W₀'s gap). DD-PBE0's and HISS's differed from the RPA's by 2 and 5% of it (root mean squares), though their gaps are 17% wider. Those tests were made before the hydroxyl was searched at −1. With about twice the starts its energy stayed within 0.05 eV at 17 of 24 sites, fell at six, by up to 0.3 eV (about 25% of r²SCAN's gap), and rose at one, by 0.4. A site then also starts from the whole cell's other minima, which lowered about one in eight, by a median of 0.3 eV and up to 1.2. Others may be missed by as much. In cells eight times as large, 20 forms with two electrons trapped beside one H were relaxed again too. Five of the nine whose filled level lay over r²SCAN's conduction edge or within 0.3 eV of it gave them to the band, but none of 11 deeper ones. With their electrons kept, their levels moved by 0.05 eV (root mean square; 3% of r²SCAN's gap). With the hydroxyl, 13 r²SCAN levels differed in VASP by 0.02 eV (2% of the gap), and 11 lay on average 0.57 eV over the RPA's, HSE06's 0.36 over, DD-PBE0's 0.04 under and HISS's 0.06 over (19, 12, 1 and 2% of G₀W₀'s gap). The correction for images puts its whole charge at the H, which by a model of two point charges lowers its level by about 0.02 eV.", "lab_check": "We found no measured thermodynamic level or formation energy of this defect in an amorphous film, so those and their trends with composition are unchecked. r²SCAN and HSE06 make H a shallow donor in crystalline ZnO, In₂O₃ and β-Ga₂O₃, as H or muonium is observed to be, while DD-PBE0 and HISS put its (+1/−1) level 0.3 eV under β-Ga₂O₃'s conduction edge. In dense amorphous InGaZnO₄ each method makes the lowest H⁺ stabler than the lowest H⁻ up to the conduction edge, in all eight cells, and in HSE06 no neutral atom was stable at any of 58 sites, as measured carriers and muons imply. A hydroxyl beside two trapped electrons, which was searched after that check, is stabler than the cell's lowest H⁺ at the edge in one of them in DD-PBE0 and HISS, and in none in r²SCAN or HSE06. With no bar set, H⁻'s filled level there (at the 50 or so sites where it stood out from the valence band) was on average 27% shallower in HSE06 than a measured state that grows with H but may be OH's, and 3 to 6% deeper in HISS and DD-PBE0. Five of hydrogen's harmonic wavenumbers in crystalline ZnO and In₂O₃ were 5.3% from measured ones in r²SCAN (root mean square, with the stretches' anharmonicity taken out), which just misses our bar of 5%. HSE06's gap of amorphous InGaZnO₄ is 21% under measured ones, and DD-PBE0's and HISS's are 8 to 9% over.", "cell": {"name": "cell 5", "atoms": "In24 Ga24 Zn24 O96", "side_Å": 13.09, "film's_density_g/cm³": 5.53, "defects_per_cm³": "4e+20"}, "table_in_r²SCAN": {"columns": "the O and its metals; and at its lowest minimum, H's distances to that O and to the next in Å, the furthest move of an atom of the film in Å, and the energy. Energies are in eV, over the table's lowest.", "rows": ["72 In2Ga 0.976 2.12 0.2 1.60", "73 GaZn2 0.979 2.45 1.2 1.11", "74 GaZn2 1.011 1.64 1.5 0.84", "75 InZn3 0.975 2.29 0.7 1.34", "76 InGaZn 0.972 2.78 0.2 1.26", "77 InZn3 0.982 1.94 0.7 1.18", "78 InGa2 0.991 1.70 0.8 1.63", "79 InGaZn2 0.972 2.54 2.2 0.80", "80 InGaZn 0.977 2.00 0.6 1.27", "81 In4 1.007 1.54 0.5 1.03", "82 InGa2Zn 0.982 2.18 1.0 1.76", "83 InGa2 0.974 2.51 0.3 1.23", "84 In4 1.005 1.61 0.3 1.43", "85 In3 0.964 2.50 0.3 0.56", "86 InGa2Zn 0.970 2.60 0.7 1.65", "87 In3Ga 0.982 1.97 1.5 1.03", "88 In2Ga 1.004 1.60 0.3 1.32", "89 Ga2Zn 0.979 2.18 0.9 0.98", "90 In4 0.995 1.61 0.9 1.45", "91 GaZn3 0.982 1.83 0.8 0.73", "92 In2GaZn 0.980 2.32 0.8 1.61", "93 InGa2 0.975 2.49 0.3 1.62", "94 Ga2 0.977 2.34 0.5 0.39", "95 In2Ga 0.976 2.24 0.3 1.68", "96 In2GaZn 1.011 1.59 0.6 1.08", "97 GaZn3 0.973 2.20 1.6 0.00", "98 In3Ga 0.980 2.09 2.1 1.00", "99 In2Ga 0.988 1.75 0.4 0.68", "100 In2GaZn 1.000 1.77 0.5 0.66", "101 In2Ga2 1.029 1.54 1.3 1.36", "102 InGa2Zn 0.979 2.02 1.1 1.20", "103 In2Zn2 0.976 2.14 1.5 0.76", "104 GaZn3 0.997 1.67 1.5 0.68", "105 InGa2 0.988 1.83 0.8 1.41", "106 In2GaZn 1.061 1.44 0.6 0.95", "107 GaZn2 0.974 2.36 1.5 1.66", "108 InGa2 0.978 2.02 0.4 1.05", "109 GaZn2 0.974 2.46 2.1 1.07", "110 InGa2Zn 0.986 1.73 1.5 0.39", "111 In2GaZn 1.006 1.81 1.5 1.48", "112 GaZn3 0.993 1.83 1.5 0.71", "113 In2Ga 0.977 1.84 0.6 1.01", "114 In2GaZn 0.973 2.33 0.7 1.53", "115 In2GaZn 1.023 1.66 0.9 1.74", "116 InGaZn2 0.992 1.91 1.4 0.94", "117 In4 0.997 1.67 0.5 1.62", "118 Ga2Zn 0.983 2.29 0.3 1.13", "119 In2GaZn 0.997 1.74 0.6 1.45", "120 Ga3 0.997 1.72 1.4 0.70", "121 In3Zn 0.975 2.42 0.6 1.68", "122 Ga2Zn 1.002 1.84 0.3 1.30", "123 InGa2 0.983 1.83 1.5 0.35", "124 In3Zn 0.983 1.84 0.3 2.03", "125 In2Ga 0.975 2.18 0.4 0.54", "126 In2Ga 1.029 1.57 0.5 1.18", "127 GaZn3 0.983 1.96 1.4 0.58", "128 InGaZn 0.998 1.73 0.9 0.61", "129 Ga2Zn 1.008 1.62 0.6 1.27", "130 GaZn3 1.006 1.62 0.8 0.95", "131 In3Zn 0.972 2.26 0.4 0.74", "132 In3Zn 0.983 1.85 1.1 0.73", "133 In2Ga 1.001 1.70 0.7 1.42", "134 In2Ga 0.986 2.09 0.8 0.54", "135 GaZn2 0.981 1.90 1.6 0.75", "136 In2Zn 0.988 1.91 2.5 0.84", "137 InGa2 0.984 1.95 0.6 0.89", "138 In2GaZn 0.982 1.89 0.3 1.53", "139 Zn4 0.981 2.02 0.4 0.95", "140 In2Zn2 1.001 1.65 0.7 1.49", "141 InZn2 0.967 2.50 0.7 0.16", "142 InGa2 0.982 2.30 0.5 1.60", "143 In2Zn 0.970 2.44 0.6 0.88", "144 Ga2Zn 1.004 1.69 0.5 1.74", "145 InGaZn2 0.972 2.51 0.7 0.95", "146 InGa2 0.975 2.33 0.2 1.14", "147 In2Zn 0.987 2.07 0.7 0.84", "148 InGa2 0.969 2.53 0.4 1.24", "149 InGaZn 0.985 1.82 0.4 1.02", "150 In3Zn 0.973 2.47 0.4 1.60", "151 In2Zn2 0.980 2.07 2.4 0.70", "152 In2Zn2 1.006 1.57 0.4 0.67", "153 InZn3 0.973 2.12 0.7 1.06", "154 InGaZn 0.989 1.77 0.7 0.95", "155 In3 0.980 2.17 0.4 0.30", "156 Ga2Zn2 0.998 1.82 0.8 1.58", "157 Ga2Zn 0.990 1.90 1.5 0.78", "158 InGa2 0.976 2.40 0.7 1.26", "159 InGaZn 0.986 1.91 1.5 0.94", "160 In2Ga 0.970 2.59 0.4 1.06", "161 In2Zn 1.003 1.63 0.6 0.81", "162 InGaZn2 0.984 1.75 0.9 0.64", "163 InGaZn 0.976 2.00 1.5 0.89", "164 Ga2Zn 0.978 2.12 1.9 0.87", "165 GaZn2 0.979 2.68 0.7 1.59", "166 GaZn3 0.966 2.77 1.5 0.73", "167 InGaZn 1.011 1.59 0.3 0.83"], "mean_eV": 1.07, "standard_deviation_eV": 0.41, "mean_by_metals_eV": {"GaZn3": "0.63 at 7 sites", "InGaZn2": "0.83 at 4 sites", "In2Zn": "0.84 at 4 sites", "In2Zn2": "0.91 at 4 sites", "InGaZn": "0.97 at 8 sites", "In2Ga": "1.10 at 10 sites", "Ga2Zn": "1.15 at 7 sites", "GaZn2": "1.17 at 6 sites", "InZn3": "1.19 at 3 sites", "InGa2": "1.22 at 11 sites", "InGa2Zn": "1.25 at 4 sites", "In2GaZn": "1.34 at 9 sites", "In3Zn": "1.36 at 5 sites", "In4": "1.38 at 4 sites"}}, "cell's_gap_eV": {"r²SCAN": 1.24, "HSE06": 2.42, "DD-PBE0": 3.53, "HISS": 3.3, "HSE06, relaxed": 2.49}, "lowest_at_charge_+1": [{"site": "O 97 (GaZn3)", "its_metals_in_the_perfect_film_(and_how_many_O_each_has)": "Zn at 1.93 Å (5 O), Zn at 1.95 Å (5 O), Ga at 1.98 Å (5 O), Zn at 2.36 Å (5 O)", "hydrogen_is": "a hydroxyl", "hydrogen": [{"nearest_O_Å": 0.972, "next_O_Å": 2.21, "between_those_O_Å": 3.14, "nearest_O's_metals": "Zn at 1.96 Å (5 O), Ga at 2.10 Å (5 O), Zn at 2.39 Å (5 O)", "Bader_charge_e": 0.58}], "H's_wavenumbers_cm⁻¹": [3607, 1003, 674], "film's_change": {"furthest_move": "Zn by 1.58 Å", "move_over_0.5_Å": "4 Zn and 3 O", "bonds_broken": "1 Ga–O and 5 Zn–O", "bonds_made": "5 Zn–O"}, "atoms_within_3.5_Å_xyz": "H 0.00 0.00 0.00; O -0.11 -0.94 -0.24; O -0.52 2.13 0.31; Zn -2.05 -1.20 -0.44; O 2.36 -0.59 0.48; Ga 1.54 -2.23 -0.24; Zn 1.38 -1.00 2.16; Ga 2.53 0.64 -0.99; O -2.77 0.40 0.57; Zn 0.15 -1.38 -2.58; O 1.76 -0.20 -2.47; O -1.63 -0.73 -2.55; Ga -2.35 2.12 0.11; O -0.26 -0.91 3.13; O 2.29 2.42 -0.77; O 1.23 -2.92 1.44; Zn -1.47 1.18 -2.95", "formation_energy_eV": {"r²SCAN": -1.4, "HSE06": -1.28, "DD-PBE0": -0.85, "HISS": -1.06, "HSE06, relaxed": -1.25}}, {"site": "O 97 (GaZn3)", "its_metals_in_the_perfect_film_(and_how_many_O_each_has)": "Zn at 1.93 Å (5 O), Zn at 1.95 Å (5 O), Ga at 1.98 Å (5 O), Zn at 2.36 Å (5 O)", "hydrogen_is": "a hydroxyl", "hydrogen": [{"nearest_O_Å": 0.976, "next_O_Å": 2.09, "between_those_O_Å": 3.03, "nearest_O's_metals": "Zn at 1.97 Å (5 O), Ga at 2.11 Å (5 O), Zn at 2.41 Å (5 O)", "Bader_charge_e": 0.59}], "H's_wavenumbers_cm⁻¹": [3540, 1024, 726], "film's_change": {"furthest_move": "Zn by 1.60 Å", "move_over_0.5_Å": "3 Zn and 3 O", "bonds_broken": "1 Ga–O and 4 Zn–O", "bonds_made": "4 Zn–O"}, "atoms_within_3.5_Å_xyz": "H 0.00 0.00 0.00; O -0.09 -0.95 -0.21; O -0.51 2.01 0.29; Zn -2.03 -1.24 -0.44; O 2.40 -0.61 0.46; Ga 1.57 -2.24 -0.23; Zn 1.51 -0.98 2.19; Ga 2.58 0.60 -1.02; O -2.78 0.33 0.58; Zn 0.16 -1.44 -2.56; O 1.79 -0.27 -2.47; Ga -2.33 2.05 0.09; O -1.62 -0.79 -2.55; O -0.26 -1.17 3.08; O 2.31 2.37 -0.78; Zn -1.44 1.12 -2.98; O 1.31 -2.89 1.47", "formation_energy_eV": {"r²SCAN": -1.37, "HSE06": -1.24, "DD-PBE0": -0.81, "HISS": -1.01, "HSE06, relaxed": -1.2}}], "lowest_H⁻_at_charge_−1,_from_159_starts": [{"hydrogen_is": "H on metal", "hydrogen": [{"nearest_O_Å": 2.472, "its_metals": "Zn at 1.62 Å (3 O), Zn at 1.76 Å (4 O), In at 2.21 Å (4 O)", "Bader_charge_e": -0.46}], "H's_wavenumbers_cm⁻¹": [1652, 1011, 563], "film's_change": {"furthest_move": "Zn by 0.59 Å", "move_over_0.5_Å": "2 Zn", "bonds_broken": "1 Zn–O", "bonds_made": "1 Zn–O"}, "atoms_within_3.5_Å_xyz": "H 0.00 0.00 0.00; Zn -0.45 0.81 1.33; Zn 1.62 -0.19 -0.64; In -1.38 -0.70 -1.57; O 0.47 -0.35 -2.40; O -1.89 -1.86 0.11; O 2.05 1.89 0.18; O 2.21 -1.57 0.69; O -2.41 1.10 -1.08; O -0.82 2.69 0.78; O -1.70 -0.15 2.53; O 0.94 1.01 2.76; Ga -1.68 2.77 -0.91", "formation_energy_eV": {"r²SCAN": 0.25, "HSE06": 0.07, "DD-PBE0": -0.4, "HISS": -0.3, "HSE06, relaxed": 0.03}}, {"hydrogen_is": "H on metal", "hydrogen": [{"nearest_O_Å": 2.555, "its_metals": "Zn at 1.60 Å (3 O), Zn at 1.75 Å (4 O)", "Bader_charge_e": -0.43}], "H's_wavenumbers_cm⁻¹": [1671, 918, 755], "film's_change": {"furthest_move": "O by 0.96 Å", "move_over_0.5_Å": "3 O and 3 Zn", "bonds_broken": "4 Zn–O", "bonds_made": "4 Zn–O"}, "atoms_within_3.5_Å_xyz": "H 0.00 0.00 0.00; Zn 0.15 -0.29 -1.57; Zn -1.42 0.06 1.02; In 0.12 2.52 -0.24; O -1.04 -2.18 0.85; O -1.59 1.94 0.68; O 1.99 1.64 -0.37; O 1.94 -1.06 1.54; O -0.77 1.43 -2.21; Ga 2.51 0.67 1.13; O -0.48 -0.13 2.90; Ga 0.10 -1.86 2.32; O 2.05 -1.12 -2.12; O -0.34 -1.63 -2.83", "formation_energy_eV": {"r²SCAN": 0.42, "HSE06": 0.24, "DD-PBE0": -0.23, "HISS": -0.12, "HSE06, relaxed": 0.2}}], "level_(+1/−1)_with_H⁻_alone_at_−1,_from_the_conduction_edge_eV": {"r²SCAN": 0.82, "HSE06": 0.68, "DD-PBE0": 0.23, "HISS": 0.38, "HSE06, relaxed": 0.64}, "methods_agree_on_its_sign": true, "lowest_hydroxyls_beside_two_trapped_electrons_at_charge_−1,_from_380_starts": [{"hydrogen_is": "a hydroxyl", "hydrogen": [{"nearest_O_Å": 0.995, "next_O_Å": 1.77, "between_those_O_Å": 2.7, "nearest_O's_metals": "Zn at 1.94 Å (4 O), Zn at 2.12 Å (4 O), In at 2.32 Å (5 O)", "Bader_charge_e": 0.61}], "trapped_electrons": {"of_the_highest_filled_level": "In with 3 O has 28% (and gains 0.83 e), Zn with 4 O has 13% (and gains 0.21 e)", "closest_of_those_metals": "In–Zn at 2.82 Å, against 3.81 in the perfect film"}, "H's_wavenumbers_cm⁻¹": [3178, 1130, 876], "film's_change": {"furthest_move": "O by 2.55 Å", "move_over_0.5_Å": "2 O and 2 Zn", "bonds_broken": "1 In–O and 3 Zn–O", "bonds_made": "1 In–O and 3 Zn–O"}, "atoms_within_3.5_Å_xyz": "H 0.00 0.00 0.00; O -0.63 -0.75 0.17; O 1.06 1.33 0.51; Zn -1.48 0.04 1.72; Zn 0.57 -2.22 -0.78; O -0.58 -1.38 -2.38; O 2.28 -1.34 -1.08; O -1.81 1.93 1.12; Ga 1.72 0.94 2.23; In -2.32 -1.44 -1.26; Zn -0.01 2.77 1.22; Zn -0.66 0.68 -2.91; Zn 1.89 2.14 -1.12; O 1.24 1.01 -2.66; O -0.03 0.26 3.10; O -1.45 2.29 -1.87; Ga -2.65 1.99 -0.58; O -3.39 0.32 -0.73", "formation_energy_eV": {"r²SCAN": -0.22, "HSE06": -0.47, "DD-PBE0": -0.91, "HISS": -0.74, "HSE06, relaxed": -0.52}, "notes": ["It came from the search at a single site, whose runs are in that one's record.", "The film doesn't go back once this form is undone, but in r²SCAN stays 0.30 eV over where it began, which could hide a gain of its own."]}, {"hydrogen_is": "a hydroxyl", "hydrogen": [{"nearest_O_Å": 0.968, "next_O_Å": 2.54, "between_those_O_Å": 3.14, "nearest_O's_metals": "Zn at 2.06 Å (4 O), In at 2.12 Å (5 O), Zn at 2.44 Å (4 O)", "Bader_charge_e": 0.58}], "trapped_electrons": {"of_the_highest_filled_level": "Zn with 3 O has 18% (and gains 0.45 e), Zn with 4 O has 13% (and gains 0.29 e), In with 4 O has 8% (and gains 0.25 e)", "closest_of_those_metals": "Zn–Zn at 2.62 Å, against 3.53 in the perfect film"}, "H's_wavenumbers_cm⁻¹": [3725, 813, 607], "film's_change": {"furthest_move": "Zn by 0.82 Å", "move_over_0.5_Å": "2 Zn", "bonds_broken": "1 Zn–O", "bonds_made": "1 Zn–O"}, "atoms_within_3.5_Å_xyz": "H 0.00 0.00 0.00; O 0.15 -0.30 -0.91; O 1.60 1.65 1.07; In 0.20 -2.42 -0.82; O -0.10 -2.31 1.25; Zn 2.02 0.03 -1.71; O -1.14 2.34 0.93; Zn 0.79 0.80 2.63; Zn -0.63 1.44 -2.43; Ga 0.63 3.03 0.20; Zn -2.44 1.98 -0.61; O -1.06 0.22 3.08; O 1.14 0.93 -3.10; Zn -2.43 1.18 2.13", "formation_energy_eV": {"r²SCAN": -0.05, "HSE06": -0.22, "DD-PBE0": -0.63, "HISS": -0.39, "HSE06, relaxed": -0.29}, "notes": ["Here, in r²SCAN, the highest filled level lies over the conduction edge or within 0.3 eV of it, so in a larger cell the band may take its electrons."]}, {"hydrogen_is": "a hydroxyl", "hydrogen": [{"nearest_O_Å": 0.969, "next_O_Å": 2.29, "between_those_O_Å": 2.68, "nearest_O's_metals": "Zn at 1.96 Å (4 O), In at 2.22 Å (5 O)", "Bader_charge_e": 0.58}], "trapped_electrons": {"in_a_bond_whose_level_is_mixed_with_r²SCAN's_highest_valence_state,_or_lies_under_it": "In with 4 O (and gains 0.63 e), Ga with 3 O (and gains 0.59 e)", "closest_of_those_metals": "In–Ga at 2.66 Å, against 3.53 in the perfect film"}, "H's_wavenumbers_cm⁻¹": [3681, 959, 653], "film's_change": {"furthest_move": "O by 3.22 Å", "move_over_0.5_Å": "3 O, 4 Zn and 1 In", "bonds_broken": "4 In–O, 1 Ga–O and 5 Zn–O", "bonds_made": "1 In–O and 4 Zn–O"}, "atoms_within_3.5_Å_xyz": "H 0.00 0.00 0.00; O 0.62 0.06 0.74; O -0.99 2.07 -0.01; O -0.64 -0.17 -2.23; Zn 2.26 -0.88 0.21; O -2.09 -0.85 1.12; In -0.89 0.27 2.36; Zn 0.84 2.59 0.67; In -0.56 1.94 -2.09; O 2.18 -1.54 -1.79; Ga -1.76 -2.66 0.67; Ga 0.75 -1.20 -2.96; Ga -2.36 -0.98 -2.18; O 1.22 2.90 -1.43", "formation_energy_eV": {"r²SCAN": 0.06, "HSE06": -0.22, "DD-PBE0": -0.67, "HISS": -0.56, "HSE06, relaxed": -0.26}, "notes": ["The film doesn't go back once this form is undone, but in r²SCAN stays 1.95 eV over where it began, which could hide a gain of its own."]}, {"hydrogen_is": "a hydroxyl", "hydrogen": [{"nearest_O_Å": 0.975, "next_O_Å": 1.9, "between_those_O_Å": 2.83, "nearest_O's_metals": "Zn at 1.94 Å (5 O), Ga at 2.00 Å (5 O)", "Bader_charge_e": 0.58}], "trapped_electrons": {"of_the_highest_filled_level": "Zn with 3 O has 18% (and gains 0.35 e), In with 4 O has 16% (and gains 0.56 e)", "closest_of_those_metals": "Zn–In at 2.76 Å, against 3.77 in the perfect film"}, "H's_wavenumbers_cm⁻¹": [3523, 1104, 687], "film's_change": {"furthest_move": "Zn by 1.52 Å", "move_over_0.5_Å": "6 Zn and 4 O", "bonds_broken": "1 Ga–O and 5 Zn–O", "bonds_made": "5 Zn–O"}, "atoms_within_3.5_Å_xyz": "H 0.00 0.00 0.00; O 0.11 0.00 -0.97; O 0.18 0.54 1.81; Zn -1.73 -0.16 -1.56; Zn 1.82 1.12 0.98; Ga 1.70 -1.16 -1.29; O 2.59 0.53 -0.65; Zn -1.30 1.78 1.67; O 1.51 -2.42 0.00; O -2.36 1.58 -0.32; O -1.63 -2.19 -0.95; Zn -0.39 -2.92 0.37; O -0.27 3.41 -0.75", "formation_energy_eV": {"r²SCAN": 0.21, "HSE06": 0.04, "DD-PBE0": -0.37, "HISS": -0.17, "HSE06, relaxed": -0.03}, "notes": ["Here, in r²SCAN and HSE06, the highest filled level lies over the conduction edge or within 0.3 eV of it, so in a larger cell the band may take its electrons."]}], "that_level_with_the_lower_of_H⁻_and_a_hydroxyl_beside_two_trapped_electrons_eV": {"r²SCAN": 0.59, "HSE06": 0.41, "DD-PBE0": -0.03, "HISS": 0.16, "HSE06, relaxed": 0.36}, "methods_agree_on_that_one's_sign": false, "notes": ["The defect was undone at 49 minima of charge +1, and gains of up to 0.33 eV were added back at 17 of all 374."], "run_times": ["rough r²SCAN relaxations of a search, in our DFT code, 176 runs (168 to 169 atoms): 109 to 2,740 s each on 4 vCPUs (AMD EPYC, Intel Xeon).", "r²SCAN single points at the search's sites, with the search for lower states, in our DFT code, 4 runs (169 atoms): 84 to 109 s each on one H200.", "r²SCAN single points at the search's sites, with the search for lower states, in our DFT code (169 atoms): 11 s on one H100.", "r²SCAN relaxation and single point, in our DFT code, 6 runs (169 atoms): 12 to 17 s each on one H200.", "single points in HSE06, DD-PBE0, HISS, with the search for lower states, in our DFT code, 16 runs (168 to 169 atoms): 39 to 57 s each on one H200.", "HSE06 relaxation and single point, in our DFT code, 7 runs (168 to 169 atoms): 22 to 31 s each on one H200.", "r²SCAN relaxation and single point, in our DFT code, 6 runs (168 to 169 atoms): 191 to 876 s each on 8 vCPUs (AMD EPYC, Intel Xeon).", "rough r²SCAN relaxations of a search, in our DFT code (168 atoms): 53 s on 8 vCPUs (AMD EPYC).", "single points in r²SCAN, HSE06, DD-PBE0, HISS, with the search for lower states, in our DFT code (168 atoms): 127 s on one H200.", "single points in HSE06, with the search for lower states, in our DFT code (168 atoms): 36 s on one H200.", "the whole cell's rough r²SCAN force constants, by finite differences, in our DFT code, 13 runs (169 atoms): 115 to 171 s each on one H200.", "r²SCAN saddle search and single point, in our DFT code, 9 runs (169 atoms): 13 to 24 s each on one H200.", "HSE06 saddle search and single point, in our DFT code, 9 runs (169 atoms): 26 to 50 s each on one H200.", "the molecule H₂ in each method, in our DFT code (2 atoms): 53 s on one H200.", "r²SCAN saddle search and single point, in our DFT code, 5 runs (169 atoms): 259 to 512 s each on 8 vCPUs (AMD EPYC, Intel Xeon).", "single points in HSE06, DD-PBE0, HISS, with the search for lower states, in our DFT code, 8 runs (169 atoms): 43 to 64 s each on one H100.", "HSE06 saddle search and single point, in our DFT code, 5 runs (169 atoms): 28 to 44 s each on one H100.", "the whole cell's rough r²SCAN force constants, by finite differences, in our DFT code, 5 runs (169 atoms): 136 to 159 s each on one H100.", "r²SCAN force constants by finite differences, in our DFT code, 6 runs (169 atoms): 13 to 19 s each on one H200.", "HSE06 relaxation and single point, in our DFT code, 3 runs (169 atoms): 25 to 29 s each on one H100.", "r²SCAN force constants by finite differences, in our DFT code, 3 runs (169 atoms): 735 to 1,241 s each on 8 vCPUs (Intel Xeon)."]}